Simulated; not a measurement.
{"formula": "CsZn2In2F7", "space_group": "R32", "property": "orbital make-up of the electronic states", "method": {"name": "r²SCAN, with Löwdin's projections of the states", "program": "our DFT code", "known_error": "In our tests on 61 crystals, our DFT code and VASP agreed within 0.05 eV on a centre and 1 point on a share nine times in ten, but another choice of orbitals often changes a share by 10 to 60% of itself, and typically moves a centre by 0.1 eV, or by 0.3 for an early metal's d and 0.7 for a metal's p."}, "notes": ["Our DFT code projects the states on free atoms' orbitals, made orthogonal by Löwdin's method, and our own script averages over energy, so counts and shares are approximate.", "A shell's centre is the mean energy of the middle 80% of its filled states, over all its element's atoms, and its marks are the means around their 10% and 90% points. Its count includes its share of the bonds, so a formally empty shell has one too.", "What a shell has below the lowest energy that is counted, as in the 2s bands of N, O and F, is left out, so its count can be short.", "In our tests against measurement (in arXiv:1505.05245 and arXiv:2007.11150), r²SCAN put the d states of Zn and Cd 1.6 to 3.2 eV too high.", "Energies are from the valence-band top, and states are counted down to −12 eV, or −17 for Cs 5p, Zn 3d and In 5s. A shell may have gaps between its marks, so its centre is a mean and needn't be a level. Weight in a distant band can pull a mark far out, and the centre too.", "The shares of the highest filled and the lowest empty state are means over any states that are degenerate with them. Those within 0.3 eV can differ, since a flatter band nearby can outweigh that state.", "The rest of the states lies in shells that aren't named, such as most elements' outer s, or in no orbital, as between the atoms. Most metals' empty p shells aren't projected on, so their neighbours' counts and shares take in part of that weight.", "The empty d shell of Cs isn't projected on, so the other atoms' shares take in part of that weight.", "These states are calculated without spin–orbit coupling, which would split Cs 5p and In 5p.", "The remaining notes are on the crystal's structure and ground state.", "The gap of a halide in r²SCAN is typically 25 to 35% too narrow, by our tests."], "structure": {"cell": {"a": 5.997, "c": 23.556}, "sites": [["Cs", "3a", 0, 0, 0], ["Zn", "6c", 0, 0, 0.4183], ["In", "6c", 0, 0, 0.2023], ["F", "3b", 0, 0, 0.5], ["F", "18f", 0.0163, 0.4698, 0.9344]], "relaxed_in": "r²SCAN", "starting_structure": "a calculated one from the Alexandria database"}, "values": {"filled_shells": {"Cs 5p": {"electrons_per_atom": 6.0, "centre_eV": -8.24, "lower_mark_eV": -8.3, "upper_mark_eV": -7.4}, "Zn 3d": {"electrons_per_atom": 9.9, "centre_eV": -6.09, "lower_mark_eV": -7.5, "upper_mark_eV": -3.8}, "In 5s": {"electrons_per_atom": 1.6, "centre_eV": -2.51, "lower_mark_eV": -7.0, "upper_mark_eV": -0.6}, "In 5p": {"electrons_per_atom": 0.7, "centre_eV": -3.47, "lower_mark_eV": -7.0, "upper_mark_eV": -0.9}, "F 2p": {"electrons_per_atom": 5.7, "centre_eV": -5.32, "lower_mark_eV": -7.5, "upper_mark_eV": -3.8}}, "shares_within_0.3_eV_of_the_valence_band_top_percent": {"In 5s": 76, "F 2p": 11, "In 5p": 8, "the rest": 5}, "shares_within_0.3_eV_of_the_conduction_band_bottom_percent": {"In 5p": 72, "F 2p": 9, "In 5s": 1, "the rest": 17}, "shares_of_the_highest_filled_state_percent": {"In 5s": 80, "F 2p": 11, "In 5p": 5, "the rest": 4}, "shares_of_the_lowest_empty_state_percent": {"In 5p": 73, "F 2p": 9, "the rest": 18}}, "ground_state": {"method": "r²SCAN", "program": "our DFT code", "energy_above_hull_meV_per_atom": 94, "magnetic_order": "none"}, "notes_on_the_results": {"notes": ["The highest energy at which Cs 5p holds most of the states is −8.19 eV, with no empty range between that and the next filled states."]}, "run_times": {"this_property": ["Our DFT code, r²SCAN single point with density of states (12 atoms, 5×5×5 k-mesh, 11×11×11 k-mesh for the density of states): 46 s on 16 vCPUs (Intel Xeon)."]}}